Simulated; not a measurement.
{"formula": "C10H6CaN4O4", "space_group": "I4_1/amd", "property": "infrared spectrum", "method": {"name": "r²SCAN+rVV10, from the harmonic vibrations at Γ and the Born charges, with the response to a field in r²SCAN", "program": "dft", "known_error": "In our tests of r²SCAN on 200 measured infrared and Raman lines of 41 crystals, half of the frequencies were within 1.6% and nine in ten within 7%, soft ones worst, but no intensity was compared with a measurement."}, "notes": ["By symmetry, the optical modes are 12A1g + 13B1g + 4B2g + 21Eg, seen in Raman spectra alone; 12A2u + 20Eu, seen in infrared spectra alone; and 4A1u + 4A2g + 4B1u + 12B2u, seen in neither.", "Only a few kinds of bond are examined in naming a mode's motion, so it may also stretch others.", "The lines are at their harmonic, transverse frequencies. Stability away from Γ wasn't calculated. Intensities are areas, averaged over directions and for a mole of the formula as it's written. A relative one has the largest as 100, and is null where symmetry forbids the line. Brackets give the direction of the field that is absorbed. Only the main shares of the kinetic energy are given.", "Harmonic stretches of bonds to H lie several per cent above the real ones.", "The remaining notes are on the crystal's structure and ground state.", "The gap in r²SCAN+rVV10 is typically 20 to 30% too narrow, by our tests."], "caution": "Some of these results are doubtful; see the notes after them.", "values": {"infrared_active_lines": 32, "strongest_line_cm-1": 1644, "its_intensity_km_per_mol": 1898, "total_intensity_km_per_mol": 5835, "highest_polar_longitudinal_frequency_cm-1": 3193, "lines": [{"frequency_cm-1": 44, "symmetry": "Eu (⊥ c)", "relative_intensity": 0, "raman_active": false, "kinetic_energy": "C 70%", "motion": "turns C₅H₃O₂N₂ groups"}, {"frequency_cm-1": 52, "symmetry": "Eg", "relative_intensity": null, "raman_active": true, "kinetic_energy": "C 45%, N 19%, O 18%", "motion": "shifts C₅H₃O₂N₂ groups"}, {"frequency_cm-1": 59, "symmetry": "B2g", "relative_intensity": null, "raman_active": true, "kinetic_energy": "C 40%, N 26%, O 19%", "motion": "bends C₅H₃O₂N₂ groups"}, {"frequency_cm-1": 63, "symmetry": "A2g", "relative_intensity": null, "raman_active": false, "kinetic_energy": "C 33%, O 29%, N 26%", "motion": "turns C₅H₃O₂N₂ groups"}, {"frequency_cm-1": 69, "symmetry": "A1g", "relative_intensity": null, "raman_active": true, "kinetic_energy": "C 50%, O 25%, N 23%", "motion": "shifts C₅H₃O₂N₂ groups"}, {"frequency_cm-1": 72, "symmetry": "B1u", "relative_intensity": null, "raman_active": false, "kinetic_energy": "O 61%, N 18%, C 16%", "motion": "turns C₅H₃O₂N₂ groups"}, {"frequency_cm-1": 82, "symmetry": "A1u", "relative_intensity": null, "raman_active": false, "kinetic_energy": "O 39%, C 29%, N 22%", "motion": "bends C₅H₃O₂N₂ groups"}, {"frequency_cm-1": 89, "symmetry": "Eu (⊥ c)", "relative_intensity": 1, "raman_active": false, "kinetic_energy": "C 57%, O 19%", "motion": "turns C₅H₃O₂N₂ groups"}, {"frequency_cm-1": 90, "symmetry": "Eg", "relative_intensity": null, "raman_active": true, "kinetic_energy": "C 49%, O 23%", "motion": "turns C₅H₃O₂N₂ groups"}, {"frequency_cm-1": 92, "symmetry": "B1g", "relative_intensity": null, "raman_active": true, "kinetic_energy": "C 38%, Ca 23%, O 20%", "motion": "shifts C₅H₃O₂N₂ groups"}, {"frequency_cm-1": 115, "symmetry": "Eg", "relative_intensity": null, "raman_active": true, "kinetic_energy": "O 64%, C 22%", "motion": "turns C₅H₃O₂N₂ groups"}, {"frequency_cm-1": 120, "symmetry": "A2g", "relative_intensity": null, "raman_active": false, "kinetic_energy": "O 70%, C 19%", "motion": "bends C₅H₃O₂N₂ groups"}, {"frequency_cm-1": 120, "symmetry": "B2u", "relative_intensity": null, "raman_active": false, "kinetic_energy": "C 51%, N 24%, O 23%", "motion": "shifts C₅H₃O₂N₂ groups"}, {"frequency_cm-1": 130, "symmetry": "Eu (⊥ c)", "relative_intensity": 5, "raman_active": false, "kinetic_energy": "O 57%, C 22%, Ca 16%"}, {"frequency_cm-1": 146, "symmetry": "B1u", "relative_intensity": null, "raman_active": false, "kinetic_energy": "O 38%, C 34%", "motion": "bends C₅H₃O₂N₂ groups"}, {"frequency_cm-1": 150, "symmetry": "Eg", "relative_intensity": null, "raman_active": true, "kinetic_energy": "C 53%, N 34%"}, {"frequency_cm-1": 154, "symmetry": "B2g", "relative_intensity": null, "raman_active": true, "kinetic_energy": "O 81%", "motion": "turns C₅H₃O₂N₂ groups"}, {"frequency_cm-1": 168, "symmetry": "A1u", "relative_intensity": null, "raman_active": false, "kinetic_energy": "O 60%, C 22%", "motion": "turns C₅H₃O₂N₂ groups"}, {"frequency_cm-1": 195, "symmetry": "Eu (⊥ c)", "relative_intensity": 0, "raman_active": false, "kinetic_energy": "N 41%, C 40%", "motion": "bends C₅H₃O₂N₂ groups"}, {"frequency_cm-1": 200, "symmetry": "Eg", "relative_intensity": null, "raman_active": true, "kinetic_energy": "C 60%, N 17%", "motion": "bends C₅H₃O₂N₂ groups"}, {"frequency_cm-1": 210, "symmetry": "A2u (∥ c)", "relative_intensity": 4, "raman_active": false, "kinetic_energy": "Ca 86%"}, {"frequency_cm-1": 226, "symmetry": "B1g", "relative_intensity": null, "raman_active": true, "kinetic_energy": "Ca 77%"}, {"frequency_cm-1": 266, "symmetry": "Eu (⊥ c)", "relative_intensity": 11, "raman_active": false, "kinetic_energy": "Ca 36%, C 23%, N 20%"}, {"frequency_cm-1": 267, "symmetry": "Eg", "relative_intensity": null, "raman_active": true, "kinetic_energy": "Ca 36%, C 23%, N 20%"}, {"frequency_cm-1": 312, "symmetry": "Eg", "relative_intensity": null, "raman_active": true, "kinetic_energy": "O 67%, Ca 25%"}, {"frequency_cm-1": 312, "symmetry": "Eu (⊥ c)", "relative_intensity": 21, "raman_active": false, "kinetic_energy": "O 67%, Ca 25%"}, {"frequency_cm-1": 403, "symmetry": "B2g", "relative_intensity": null, "raman_active": true, "kinetic_energy": "N 69%, C 17%", "motion": "bends C₅H₃O₂N₂ groups"}, {"frequency_cm-1": 404, "symmetry": "A2g", "relative_intensity": null, "raman_active": false, "kinetic_energy": "N 68%, C 17%", "motion": "bends C₅H₃O₂N₂ groups"}, {"frequency_cm-1": 407, "symmetry": "Eu (⊥ c)", "relative_intensity": 1, "raman_active": false, "kinetic_energy": "C 68%, H 24%", "motion": "bends C₅H₃O₂N₂ groups"}, {"frequency_cm-1": 408, "symmetry": "A1u", "relative_intensity": null, "raman_active": false, "kinetic_energy": "N 67%, C 18%", "motion": "bends C₅H₃O₂N₂ groups"}, {"frequency_cm-1": 409, "symmetry": "B1u", "relative_intensity": null, "raman_active": false, "kinetic_energy": "N 67%, C 18%", "motion": "bends C₅H₃O₂N₂ groups"}, {"frequency_cm-1": 418, "symmetry": "B1g", "relative_intensity": null, "raman_active": true, "kinetic_energy": "O 53%, C 35%", "motion": "bends C₅H₃O₂N₂ groups"}, {"frequency_cm-1": 421, "symmetry": "Eg", "relative_intensity": null, "raman_active": true, "kinetic_energy": "C 70%, H 22%", "motion": "bends C₅H₃O₂N₂ groups"}, {"frequency_cm-1": 423, "symmetry": "B2u", "relative_intensity": null, "raman_active": false, "kinetic_energy": "O 53%, C 35%", "motion": "bends C₅H₃O₂N₂ groups"}, {"frequency_cm-1": 425, "symmetry": "A2u (∥ c)", "relative_intensity": 2, "raman_active": false, "kinetic_energy": "O 52%, C 35%", "motion": "bends C₅H₃O₂N₂ groups"}, {"frequency_cm-1": 433, "symmetry": "A1g", "relative_intensity": null, "raman_active": true, "kinetic_energy": "O 52%, C 35%", "motion": "bends C₅H₃O₂N₂ groups"}, {"frequency_cm-1": 537, "symmetry": "Eu (⊥ c)", "relative_intensity": 0, "raman_active": false, "kinetic_energy": "O 53%, C 23%, N 22%", "motion": "bends C₅H₃O₂N₂ groups"}, {"frequency_cm-1": 537, "symmetry": "Eg", "relative_intensity": null, "raman_active": true, "kinetic_energy": "O 52%, C 23%, N 22%", "motion": "bends C₅H₃O₂N₂ groups"}, {"frequency_cm-1": 648, "symmetry": "Eu (⊥ c)", "relative_intensity": 5, "raman_active": false, "kinetic_energy": "C 49%, N 46%", "motion": "bends C₅H₃O₂N₂ groups"}, {"frequency_cm-1": 649, "symmetry": "Eg", "relative_intensity": null, "raman_active": true, "kinetic_energy": "C 49%, N 45%", "motion": "bends C₅H₃O₂N₂ groups"}, {"frequency_cm-1": 705, "symmetry": "Eu (⊥ c)", "relative_intensity": 9, "raman_active": false, "kinetic_energy": "C 54%, H 23%, N 15%", "motion": "bends C₅H₃O₂N₂ groups"}, {"frequency_cm-1": 711, "symmetry": "Eg", "relative_intensity": null, "raman_active": true, "kinetic_energy": "C 56%, H 21%, N 16%", "motion": "bends C₅H₃O₂N₂ groups"}, {"frequency_cm-1": 726, "symmetry": "A1g", "relative_intensity": null, "raman_active": true, "kinetic_energy": "C 53%, O 23%, N 20%", "motion": "bends C₅H₃O₂N₂ groups"}, {"frequency_cm-1": 727, "symmetry": "A2u (∥ c)", "relative_intensity": 13, "raman_active": false, "kinetic_energy": "C 54%, O 21%, N 20%", "motion": "bends C₅H₃O₂N₂ groups"}, {"frequency_cm-1": 738, "symmetry": "B2u", "relative_intensity": null, "raman_active": false, "kinetic_energy": "C 54%, N 23%, O 19%", "motion": "bends C₅H₃O₂N₂ groups"}, {"frequency_cm-1": 748, "symmetry": "B1g", "relative_intensity": null, "raman_active": true, "kinetic_energy": "C 55%, N 24%, O 16%", "motion": "bends C₅H₃O₂N₂ groups"}, {"frequency_cm-1": 820, "symmetry": "Eg", "relative_intensity": null, "raman_active": true, "kinetic_energy": "H 63%, C 25%", "motion": "bends C₅H₃O₂N₂ groups"}, {"frequency_cm-1": 824, "symmetry": "Eu (⊥ c)", "relative_intensity": 0, "raman_active": false, "kinetic_energy": "H 65%, C 23%", "motion": "bends C₅H₃O₂N₂ groups"}, {"frequency_cm-1": 860, "symmetry": "Eu (⊥ c)", "relative_intensity": 0, "raman_active": false, "kinetic_energy": "C 80%", "motion": "bends C₅H₃O₂N₂ groups"}, {"frequency_cm-1": 862, "symmetry": "B2u", "relative_intensity": null, "raman_active": false, "kinetic_energy": "O 50%, C 40%"}, {"frequency_cm-1": 863, "symmetry": "Eg", "relative_intensity": null, "raman_active": true, "kinetic_energy": "C 77%", "motion": "bends C₅H₃O₂N₂ groups"}, {"frequency_cm-1": 866, "symmetry": "B1g", "relative_intensity": null, "raman_active": true, "kinetic_energy": "O 56%, C 35%"}, {"frequency_cm-1": 874, "symmetry": "A2u (∥ c)", "relative_intensity": 7, "raman_active": false, "kinetic_energy": "O 50%, C 38%"}, {"frequency_cm-1": 877, "symmetry": "A1g", "relative_intensity": null, "raman_active": true, "kinetic_energy": "O 49%, C 39%"}, {"frequency_cm-1": 988, "symmetry": "A1u", "relative_intensity": null, "raman_active": false, "kinetic_energy": "H 68%, C 31%", "motion": "bends C₅H₃O₂N₂ groups"}, {"frequency_cm-1": 988, "symmetry": "B1u", "relative_intensity": null, "raman_active": false, "kinetic_energy": "H 68%, C 32%", "motion": "bends C₅H₃O₂N₂ groups"}, {"frequency_cm-1": 988, "symmetry": "A2g", "relative_intensity": null, "raman_active": false, "kinetic_energy": "H 68%, C 32%", "motion": "bends C₅H₃O₂N₂ groups"}, {"frequency_cm-1": 988, "symmetry": "B2g", "relative_intensity": null, "raman_active": true, "kinetic_energy": "H 67%, C 32%", "motion": "bends C₅H₃O₂N₂ groups"}, {"frequency_cm-1": 1011, "symmetry": "Eg", "relative_intensity": null, "raman_active": true, "kinetic_energy": "H 66%, C 34%", "motion": "bends C₅H₃O₂N₂ groups"}, {"frequency_cm-1": 1012, "symmetry": "Eu (⊥ c)", "relative_intensity": 0, "raman_active": false, "kinetic_energy": "H 65%, C 35%", "motion": "bends C₅H₃O₂N₂ groups"}, {"frequency_cm-1": 1026, "symmetry": "A2u (∥ c)", "relative_intensity": 1, "raman_active": false, "kinetic_energy": "N 67%, C 30%"}, {"frequency_cm-1": 1026, "symmetry": "B1g", "relative_intensity": null, "raman_active": true, "kinetic_energy": "N 67%, C 30%"}, {"frequency_cm-1": 1027, "symmetry": "B2u", "relative_intensity": null, "raman_active": false, "kinetic_energy": "N 67%, C 30%"}, {"frequency_cm-1": 1027, "symmetry": "A1g", "relative_intensity": null, "raman_active": true, "kinetic_energy": "N 67%, C 30%"}, {"frequency_cm-1": 1107, "symmetry": "Eg", "relative_intensity": null, "raman_active": true, "kinetic_energy": "H 71%", "motion": "bends C₅H₃O₂N₂ groups"}, {"frequency_cm-1": 1108, "symmetry": "Eu (⊥ c)", "relative_intensity": 0, "raman_active": false, "kinetic_energy": "H 72%", "motion": "bends C₅H₃O₂N₂ groups"}, {"frequency_cm-1": 1112, "symmetry": "A2u (∥ c)", "relative_intensity": 0, "raman_active": false, "kinetic_energy": "C 64%, H 26%", "motion": "stretches C–C symmetrically"}, {"frequency_cm-1": 1113, "symmetry": "B2u", "relative_intensity": null, "raman_active": false, "kinetic_energy": "C 63%, H 26%", "motion": "stretches C–C symmetrically"}, {"frequency_cm-1": 1116, "symmetry": "B1g", "relative_intensity": null, "raman_active": true, "kinetic_energy": "C 64%, H 27%", "motion": "stretches C–C symmetrically"}, {"frequency_cm-1": 1116, "symmetry": "A1g", "relative_intensity": null, "raman_active": true, "kinetic_energy": "C 64%, H 27%", "motion": "stretches C–C symmetrically"}, {"frequency_cm-1": 1242, "symmetry": "B2u", "relative_intensity": null, "raman_active": false, "kinetic_energy": "C 62%, O 20%, H 18%"}, {"frequency_cm-1": 1245, "symmetry": "A1g", "relative_intensity": null, "raman_active": true, "kinetic_energy": "C 67%, H 18%"}, {"frequency_cm-1": 1250, "symmetry": "B1g", "relative_intensity": null, "raman_active": true, "kinetic_energy": "C 65%, H 19%, O 16%"}, {"frequency_cm-1": 1255, "symmetry": "A2u (∥ c)", "relative_intensity": 0, "raman_active": false, "kinetic_energy": "C 67%, H 19%"}, {"frequency_cm-1": 1262, "symmetry": "Eg", "relative_intensity": null, "raman_active": true, "kinetic_energy": "N 41%, C 39%, H 21%", "motion": "stretches C–N antisymmetrically"}, {"frequency_cm-1": 1264, "symmetry": "Eu (⊥ c)", "relative_intensity": 0, "raman_active": false, "kinetic_energy": "N 41%, C 38%, H 20%", "motion": "stretches C–N antisymmetrically"}, {"frequency_cm-1": 1307, "symmetry": "Eu (⊥ c)", "relative_intensity": 0, "raman_active": false, "kinetic_energy": "C 54%, H 38%"}, {"frequency_cm-1": 1313, "symmetry": "Eg", "relative_intensity": null, "raman_active": true, "kinetic_energy": "C 53%, H 40%"}, {"frequency_cm-1": 1398, "symmetry": "A2u (∥ c)", "relative_intensity": 71, "raman_active": false, "kinetic_energy": "C 39%, O 30%, H 16%", "motion": "stretches C–O symmetrically"}, {"frequency_cm-1": 1399, "symmetry": "A1g", "relative_intensity": null, "raman_active": true, "kinetic_energy": "C 39%, O 29%, H 17%", "motion": "stretches C–O symmetrically"}, {"frequency_cm-1": 1424, "symmetry": "B2u", "relative_intensity": null, "raman_active": false, "kinetic_energy": "C 53%, O 30%", "motion": "stretches C–O symmetrically"}, {"frequency_cm-1": 1431, "symmetry": "B1g", "relative_intensity": null, "raman_active": true, "kinetic_energy": "C 40%, O 26%, H 18%", "motion": "stretches C–O symmetrically"}, {"frequency_cm-1": 1452, "symmetry": "B1g", "relative_intensity": null, "raman_active": true, "kinetic_energy": "C 46%, N 28%, H 17%"}, {"frequency_cm-1": 1452, "symmetry": "B2u", "relative_intensity": null, "raman_active": false, "kinetic_energy": "N 37%, C 33%, H 27%", "motion": "stretches C–N"}, {"frequency_cm-1": 1458, "symmetry": "A1g", "relative_intensity": null, "raman_active": true, "kinetic_energy": "C 44%, N 30%, H 19%"}, {"frequency_cm-1": 1458, "symmetry": "A2u (∥ c)", "relative_intensity": 0, "raman_active": false, "kinetic_energy": "C 43%, N 29%, H 20%"}, {"frequency_cm-1": 1465, "symmetry": "Eu (⊥ c)", "relative_intensity": 0, "raman_active": false, "kinetic_energy": "H 48%, C 45%"}, {"frequency_cm-1": 1466, "symmetry": "Eg", "relative_intensity": null, "raman_active": true, "kinetic_energy": "H 47%, C 46%"}, {"frequency_cm-1": 1595, "symmetry": "Eg", "relative_intensity": null, "raman_active": true, "kinetic_energy": "C 77%"}, {"frequency_cm-1": 1595, "symmetry": "Eu (⊥ c)", "relative_intensity": 40, "raman_active": false, "kinetic_energy": "C 77%"}, {"frequency_cm-1": 1605, "symmetry": "A2u (∥ c)", "relative_intensity": 2, "raman_active": false, "kinetic_energy": "C 62%, H 22%, N 16%", "motion": "stretches C–N"}, {"frequency_cm-1": 1605, "symmetry": "B2u", "relative_intensity": null, "raman_active": false, "kinetic_energy": "C 62%, H 21%, N 16%", "motion": "stretches C–N"}, {"frequency_cm-1": 1606, "symmetry": "A1g", "relative_intensity": null, "raman_active": true, "kinetic_energy": "C 62%, H 23%, N 15%", "motion": "stretches C–N"}, {"frequency_cm-1": 1607, "symmetry": "B1g", "relative_intensity": null, "raman_active": true, "kinetic_energy": "C 62%, H 23%, N 16%", "motion": "stretches C–N"}, {"frequency_cm-1": 1644, "symmetry": "Eu (⊥ c)", "relative_intensity": 100, "raman_active": false, "kinetic_energy": "C 73%, O 26%", "motion": "stretches C–O antisymmetrically"}, {"frequency_cm-1": 1647, "symmetry": "Eg", "relative_intensity": null, "raman_active": true, "kinetic_energy": "C 73%, O 26%", "motion": "stretches C–O antisymmetrically"}, {"frequency_cm-1": 3176, "symmetry": "A2u (∥ c)", "relative_intensity": 2, "raman_active": false, "kinetic_energy": "H 92%", "motion": "stretches C–H"}, {"frequency_cm-1": 3176, "symmetry": "B1g", "relative_intensity": null, "raman_active": true, "kinetic_energy": "H 92%", "motion": "stretches C–H"}, {"frequency_cm-1": 3176, "symmetry": "A1g", "relative_intensity": null, "raman_active": true, "kinetic_energy": "H 92%", "motion": "stretches C–H"}, {"frequency_cm-1": 3177, "symmetry": "B2u", "relative_intensity": null, "raman_active": false, "kinetic_energy": "H 92%", "motion": "stretches C–H"}, {"frequency_cm-1": 3180, "symmetry": "Eg", "relative_intensity": null, "raman_active": true, "kinetic_energy": "H 91%", "motion": "stretches C–H"}, {"frequency_cm-1": 3182, "symmetry": "Eu (⊥ c)", "relative_intensity": 5, "raman_active": false, "kinetic_energy": "H 91%", "motion": "stretches C–H"}, {"frequency_cm-1": 3193, "symmetry": "B2u", "relative_intensity": null, "raman_active": false, "kinetic_energy": "H 91%", "motion": "stretches C–H"}, {"frequency_cm-1": 3193, "symmetry": "A2u (∥ c)", "relative_intensity": 1, "raman_active": false, "kinetic_energy": "H 91%", "motion": "stretches C–H"}, {"frequency_cm-1": 3193, "symmetry": "A1g", "relative_intensity": null, "raman_active": true, "kinetic_energy": "H 91%", "motion": "stretches C–H"}, {"frequency_cm-1": 3194, "symmetry": "B1g", "relative_intensity": null, "raman_active": true, "kinetic_energy": "H 91%", "motion": "stretches C–H"}]}, "structure": {"origin_choice": 2, "cell": {"a": 6.495, "c": 25.402}, "sites": [["Ca", "4a", 0, 0.75, 0.125], ["C", "8e", 0, 0.25, 0.1081], ["C", "8e", 0, 0.25, 0.168], ["C", "8e", 0, 0.25, 0.2727], ["C", "16h", 0, 0.0676, 0.2444], ["O", "16h", 0, 0.0782, 0.0857], ["N", "16h", 0, 0.0668, 0.1917], ["H", "8e", 0, 0.25, 0.3153], ["H", "16h", 0, 0.0802, 0.7358]], "relaxed_in": "r²SCAN+rVV10", "starting_structure": "a measured one from the Crystallography Open Database"}, "ground_state": {"method": "r²SCAN+rVV10", "program": "dft", "energy_above_hull_meV_per_atom": 218, "magnetic_order": "none"}, "notes_on_the_results": {"notes": ["The Born charges, as means over directions and each element's atoms, are 2.64 for Ca, 0.52 for C, −1.48 for O, −0.70 for N and 0.14 for H. A line's dipole needn't follow from the mean Born charges, since their principal values run from 1.95 to 2.99 for Ca, from −0.68 to 2.76 for C, from −2.36 to −0.78 for O and from −0.96 to −0.37 for N.", "The lowest vibration at Γ, at 44 cm⁻¹, is too near zero to tell whether the crystal would distort."]}, "run_times": {"this_property": ["r²SCAN+rVV10 finite-difference Γ-point phonons with their ground state (50 atoms, 25 k-points): 3.3 min on 16 vCPUs (AMD EPYC).", "r²SCAN DFPT permittivity and Born charges with their ground state (50 atoms, 25 k-points, further k-points of its own for the field's response): 19 s on 16 vCPUs (AMD EPYC).", "Together these used 58 vCPU-minutes."]}}